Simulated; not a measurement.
{"formula": "LuNi2B2C", "space_group": "I4/mmm", "property": "the elastic constants, and the bulk, shear and Young's moduli, in HSE06", "method": {"name": "small strains in HSE06, starting from the crystal as relaxed in HSE06", "program": "dft", "run_in": "HSE06", "in_general": "The crystal is relaxed in HSE06, with D3 dispersion if its ground state is in HSE06+D3 or has layers, chains or molecules, and strained slightly along each independent direction, in its magnetic order. Each cell's atoms are relaxed on a coarse k-mesh, and r²SCAN's change of stress on a fine one corrects for that, except in magnetic, correlated or nearly gapless insulators. The moduli are Hill's means at 0 K. The DFT code relaxes the crystal and each strained cell's atoms, and gives the stresses. Our own scripts combine them and fit the constants."}, "caution": "Some of these results are doubtful; see the notes after them.", "values": {"bulk_modulus_in_HSE06_in_GPa": 198, "shear_modulus_in_HSE06_in_GPa": 76, "Young's_modulus_in_HSE06_in_GPa": 203}, "structure": {"cell": {"a": 3.467, "c": 10.381}, "sites": [["Lu", "2a", 0, 0, 0], ["Ni", "4d", 0, 0.5, 0.25], ["B", "4e", 0, 0, 0.3572], ["C", "2b", 0, 0, 0.5]], "relaxed_in": "HSE06", "starting_structure": "a calculated one from the Materials Project"}, "notes_on_the_results": {"notes": ["The DFT code strained the relaxed crystal in HSE06. Its largest moment is 0.18 μB. Its stresses are corrected for a coarse k-mesh by runs of r²SCAN. r²SCAN has next to no gap there, so that correction is rough.", "Elastic constants in GPa (atoms relaxed under strains of about 2%, x along a and y in the plane of a and b): C₁₁ = 288, C₁₂ = 157, C₁₃ = 152, C₃₃ = 283, C₄₄ = 65.1, C₆₆ = 135.", "A polycrystal, by Hill's mean: bulk modulus 198 GPa, shear modulus 76.5 GPa, Young's modulus 203 GPa, Poisson's ratio 0.33.", "With 486 k-points on the coarse mesh in place of 243, the bulk and shear moduli are 198 and 75.2 GPa, and single strains' stiffnesses move by up to 5%.", "Held at the hybrid's lattice and not its own, and with its atoms relaxed, r²SCAN gives a bulk modulus of 202 GPa and a shear modulus of 77.6 GPa."], "on_the_method": {"caveats": ["The DFT code strained the relaxed crystal in HSE06. Its largest moment is 0.18 μB. Its stresses are corrected for a coarse k-mesh by runs of r²SCAN.", "r²SCAN has next to no gap there, so that correction is rough.", "With 486 k-points on the coarse mesh in place of 243, the bulk and shear moduli are 198 and 75.2 GPa, and single strains' stiffnesses move by up to 5%."]}}, "run_times": {"this_calculation": ["r²SCAN relaxation in a fixed cell for the elastic constants, 10 runs (6 atoms, 20×20×20 k-mesh, spin-polarised): from 84 s (3 steps) to 8.0 min (5 steps) on 16 vCPUs, summing to 48 min.", "HSE06 relaxation in a fixed cell for the elastic constants, 7 runs (6 atoms, 243 k-points, spin-polarised): from 89 s (4 steps) to 4.3 min (5 steps) on 16 vCPUs, summing to 23 min.", "r²SCAN single point for the elastic constants, 14 runs (6 atoms): from 12 s (243 k-points) to 89 s (486 k-points, spin-polarised) on 4 vCPUs (AMD EPYC), summing to 11 min.", "r²SCAN single point for the elastic constants, 8 runs (6 atoms, 20×20×20 k-mesh): from 20 s to 4.2 min (spin-polarised) on 16 vCPUs (AMD EPYC), summing to 17 min.", "HSE06 single point for the elastic constants, 4 runs (6 atoms, 486 k-points): from 58 s to 16 min (spin-polarised) on 16 vCPUs (AMD EPYC), summing to 25 min.", "Together these used 31 vCPU-hours."]}}